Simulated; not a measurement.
{"formula": "RbNa2CuS2", "space_group": "I4/mmm", "property": "orbital make-up of the electronic states", "method": {"name": "r²SCAN+rVV10, with Löwdin's projections of the states", "program": "our DFT code", "known_error": "In our tests on 61 crystals, our DFT code and VASP agreed within 0.05 eV on a centre and 1 point on a share nine times in ten, but another choice of orbitals often changes a share by 10 to 60% of itself, and typically moves a centre by 0.1 eV, or by 0.3 for an early metal's d and 0.7 for a metal's p."}, "notes": ["Our DFT code projects the states on free atoms' orbitals, made orthogonal by Löwdin's method, and our own script averages over energy, so counts and shares are approximate.", "A shell's centre is the mean energy of the middle 80% of its filled states, over all its element's atoms, and its marks are the means around their 10% and 90% points. Its count includes its share of the bonds, so a formally empty shell has one too.", "Energies are from the valence-band top, and states are counted down to −12 eV, or −17 for Rb 4p and S 3p. A shell may have gaps between its marks, so its centre is a mean and needn't be a level. Weight in a distant band can pull a mark far out, and the centre too.", "The shares of the highest filled and the lowest empty state are means over any states that are degenerate with them. Those within 0.3 eV can differ, since a flatter band nearby can outweigh that state.", "These states are calculated without spin–orbit coupling, which would split Rb 4p.", "The remaining notes are on the crystal's structure and ground state.", "r²SCAN+rVV10 puts Cu's and Ag's filled d levels too high, so such a compound's gap is typically 0.6 to 1.1 eV too narrow, and can close."], "caution": "Some of these results are doubtful; see the notes after them.", "values": {"filled_shells": {"Rb 4p": {"electrons_per_atom": 6.0, "centre_eV": -11.36, "lower_mark_eV": -11.5, "upper_mark_eV": -11.3}, "Cu 3d": {"electrons_per_atom": 9.7, "centre_eV": -1.54, "lower_mark_eV": -2.9, "upper_mark_eV": -0.4}, "S 3p": {"electrons_per_atom": 5.3, "centre_eV": -1.9, "lower_mark_eV": -3.5, "upper_mark_eV": -0.3}}, "shares_within_0.3_eV_of_the_valence_band_top_percent": {"S 3p": 57, "Cu 3d": 39, "the rest": 3}, "shares_within_0.3_eV_of_the_conduction_band_bottom_percent": {"Cu 3d": 9, "S 3p": 6, "the rest": 85}, "shares_of_the_highest_filled_state_percent": {"S 3p": 63, "Cu 3d": 36, "the rest": 1}, "shares_of_the_lowest_empty_state_percent": {"Cu 3d": 10, "S 3p": 2, "the rest": 88}}, "structure": {"cell": {"a": 4.798, "c": 13.795}, "sites": [["Rb", "2a", 0, 0, 0], ["Na", "4d", 0, 0.5, 0.25], ["Cu", "2b", 0, 0, 0.5], ["S", "4e", 0, 0, 0.3481]], "relaxed_in": "r²SCAN+rVV10", "starting_structure": "a calculated one, made by putting other elements into a structure from the Materials Project or the Crystallography Open Database and relaxing it with the learned potential PET-OMat"}, "ground_state": {"method": "r²SCAN+rVV10", "program": "our DFT code", "energy_above_hull_meV_per_atom": 29, "magnetic_order": "none"}, "notes_on_the_results": {"notes": ["The highest energy at which Rb 4p holds most of the states is −11.25 eV, and the next band begins 7.00 eV above that.", "The rest of the states lies in shells that aren't named, such as most elements' outer s, or in no orbital, as between the atoms. At the conduction-band bottom it is so large that the named shells are a poor description. Most metals' empty p shells aren't projected on, so their neighbours' counts and shares take in part of that weight.", "The remaining notes are on the crystal's structure and ground state.", "The crystal's relaxation began in space group I4mm with 6 atoms in the primitive cell, and ended within 0.03 Å of the higher symmetry of space group I4/mmm."]}, "run_times": {"this_property": ["Our DFT code, r²SCAN+rVV10 single point with density of states (6 atoms, 6×6×6 k-mesh, 12×12×12 k-mesh for the density of states): 13 s on 16 vCPUs (Intel Xeon)."]}}